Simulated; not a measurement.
{"formula": "MnB", "space_group": "Cmcm", "property": "surface energy and work function", "of": {"face": "(1 1 1)", "termination": "B, with Mn at 0.15 Å beneath it as cut"}, "method": {"name": "r²SCAN on a slab", "program": "dft", "known_error": "In our r²SCAN tests on four faces of Fe and Ni, work functions were 0.25 to 1.0 eV too low, and Fe's mean surface energy matched measurement; other magnets' are untested."}, "notes": ["The slab was started in the crystal's magnetic order, and no other was tried at the face.", "The surface stress is rough: in our test on one face of a metal, it went from 0.8 to 1.9 N/m with the mesh and the thickness.", "The moments are sizes, for each element's outermost atoms, however deep those lie. Each is within a sphere whose radius is about 0.4 of its atom's shortest bond, so a change in that bond at the face changes the value by that alone.", "The cut breaks 42.3 Mn–Mn (2.64 to 2.97 Å), 36.3 Mn–B (2.17 to 2.20 Å) and 6.0 B–B (1.80 Å) bonds per nm², for the two new faces together.", "The slab is bare and stoichiometric. A learned potential (PET-OMat) chose its cut and starting positions, from which r²SCAN relaxed it. A reconstruction may have been missed, and no other thickness was tried.", "The remaining notes are on the crystal's structure and ground state.", "r²SCAN can give a metal moments that are too large, or that the real one lacks, and can choose the wrong order."], "structure": {"cell": {"a": 2.972, "b": 7.625, "c": 2.945}, "sites": [["Mn", "4c", 0, 0.1441, 0.25], ["B", "4c", 0, 0.4316, 0.25]], "relaxed_in": "r²SCAN", "starting_structure": "a calculated one from the Materials Cloud three-dimensional crystals database, as copied in the data set Massive Atomic Diversity", "slab": {"atoms": 24, "thickness_A": 12.1, "surface_cell": {"a": 4.09, "b": 4.18, "gamma": 104.9}}}, "values": {"surface_energy_J_per_m2": 2.39, "work_function_eV": 4.84, "tensile_surface_stress_averaged_over_directions_N_per_m": 3.4, "outer_atoms_move_out_from_slab_middle_A": {"B": -0.06}, "moment_within_spheres_of_topmost_atoms_μB": {"Mn": 2.94}, "their_moment_within_spheres_in_the_crystal_μB": {"Mn": 2.16}}, "ground_state": {"method": "r²SCAN", "program": "dft", "energy_above_hull_meV_per_atom": 11, "magnetic_order": "ferromagnetic"}, "notes_on_the_results": {"notes": ["The remaining notes are on the crystal's structure and ground state.", "The crystal lies 11 meV per atom above another structure of this formula, a measured one (COD 4003013) in space group Pnma."]}, "run_times": {"this_property": ["The learned potential PET-OMat, first guess at the structure, which DFT may not use (4 atoms): 8 s on 4 vCPUs (Intel Xeon).", "The learned potential PET-OMat, screening and relaxations of candidate slabs, 3 runs (at most 96 atoms): from 19 s (1 face) to 85 s (13 faces) on 16 vCPUs (AMD EPYC), summing to 2.2 min.", "r²SCAN relaxation in a fixed cell, 3 runs (spin-polarised, cell with vacuum): from 15 s (12 atoms, 169 k-points, 5 steps) to 50 s (24 atoms, 81 k-points, 6 steps) on 16 vCPUs (AMD EPYC), summing to 86 s.", "r²SCAN single point, 6 runs (spin-polarised): from 10 s (4 atoms, 8,303 k-points) to 71 s (24 atoms, 182 k-points, cell with vacuum) on 16 vCPUs, summing to 2.9 min.", "Together these used 1.8 vCPU-hours.", "These runs were for 3 cuts of its faces together."]}}